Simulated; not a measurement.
{"formula": "C9H10O2", "space_group": "P2_1", "property": "electric field gradients and quadrupole couplings", "method": {"name": "r²SCAN+rVV10", "program": "dft", "known_error": "In our tests on 74 crystals, 83 quadrupole couplings of various elements lay typically 10% from the measured ones, and within 25% four times in five, though small ones can be far off."}, "notes": ["The gradients are for atoms at rest. Vzz is the tensor's principal value of largest size. A coupling is the size of eQVzz/h, for the isotope's tabulated quadrupole moment Q (Stone, IAEA, INDC(NDS)-0833, 2021). A site's number counts its element's sites in the structure's order.", "Our tests had no ²H. Where water or a CH₃, NH₃ or NH₄ group turns, a measured coupling is an average, and can be far smaller.", "The remaining notes are on the crystal's structure and ground state.", "In a crystal of molecules, the gap in r²SCAN+rVV10 was typically 35 to 45% narrower than by G₀W₀ in our tests."], "values": {"sites": {"C1": {"Vzz_1e21_V_per_m2": 1.06, "asymmetry": 0.36}, "C2": {"Vzz_1e21_V_per_m2": 2.94, "asymmetry": 0.05}, "C3": {"Vzz_1e21_V_per_m2": 2.99, "asymmetry": 0.16}, "C4": {"Vzz_1e21_V_per_m2": -1.21, "asymmetry": 0.58}, "C5": {"Vzz_1e21_V_per_m2": 2.48, "asymmetry": 0.69}, "C6": {"Vzz_1e21_V_per_m2": 2.79, "asymmetry": 0.22}, "C7": {"Vzz_1e21_V_per_m2": 4.21, "asymmetry": 0.78}, "C8": {"Vzz_1e21_V_per_m2": 2.79, "asymmetry": 0.19}, "C9": {"Vzz_1e21_V_per_m2": 3.17, "asymmetry": 0.03}, "H1": {"Vzz_1e21_V_per_m2": 2.91, "asymmetry": 0.06, "isotope": "2H", "quadrupole_coupling_size_MHz": 0.201, "highest_NQR_line_MHz": 0.154}, "H2": {"Vzz_1e21_V_per_m2": 2.81, "asymmetry": 0.04, "isotope": "2H", "quadrupole_coupling_size_MHz": 0.194, "highest_NQR_line_MHz": 0.148}, "H3": {"Vzz_1e21_V_per_m2": 2.86, "asymmetry": 0.07, "isotope": "2H", "quadrupole_coupling_size_MHz": 0.197, "highest_NQR_line_MHz": 0.152}, "H4": {"Vzz_1e21_V_per_m2": 2.8, "asymmetry": 0.02, "isotope": "2H", "quadrupole_coupling_size_MHz": 0.193, "highest_NQR_line_MHz": 0.146}, "H5": {"Vzz_1e21_V_per_m2": 2.82, "asymmetry": 0.03, "isotope": "2H", "quadrupole_coupling_size_MHz": 0.195, "highest_NQR_line_MHz": 0.148}, "H6": {"Vzz_1e21_V_per_m2": 2.58, "asymmetry": 0.01, "isotope": "2H", "quadrupole_coupling_size_MHz": 0.178, "highest_NQR_line_MHz": 0.134}, "H7": {"Vzz_1e21_V_per_m2": 2.91, "asymmetry": 0.07, "isotope": "2H", "quadrupole_coupling_size_MHz": 0.201, "highest_NQR_line_MHz": 0.154}, "H8": {"Vzz_1e21_V_per_m2": 2.48, "asymmetry": 0.11, "isotope": "2H", "quadrupole_coupling_size_MHz": 0.172, "highest_NQR_line_MHz": 0.134}, "H9": {"Vzz_1e21_V_per_m2": 2.84, "asymmetry": 0.06, "isotope": "2H", "quadrupole_coupling_size_MHz": 0.196, "highest_NQR_line_MHz": 0.15}, "H10": {"Vzz_1e21_V_per_m2": 2.87, "asymmetry": 0.07, "isotope": "2H", "quadrupole_coupling_size_MHz": 0.199, "highest_NQR_line_MHz": 0.152}, "O1": {"Vzz_1e21_V_per_m2": 12.7, "asymmetry": 0.14, "Vzz_axis": "at 43° to the line to its nearest atom, an H", "isotope": "17O", "quadrupole_coupling_size_MHz": 7.85, "highest_NQR_line_MHz": 2.35}, "O2": {"Vzz_1e21_V_per_m2": -13.5, "asymmetry": 0.3, "Vzz_axis": "at 87° to its shortest bond (to C)", "isotope": "17O", "quadrupole_coupling_size_MHz": 8.34, "highest_NQR_line_MHz": 2.46}}}, "structure": {"cell": {"a": 6.284, "b": 7.071, "c": 8.45, "beta": 100}, "sites": [["C", "2a", 0.0342, 0, 0.1338], ["C", "2a", 0.0659, 0.4662, 0.5363], ["C", "2a", 0.099, 0.4747, 0.3779], ["C", "2a", 0.1939, 0.537, 0.8343], ["C", "2a", 0.215, 0.5486, 0.6581], ["C", "2a", 0.2817, 0.5625, 0.3401], ["C", "2a", 0.3461, 0.3841, 0.9108], ["C", "2a", 0.3959, 0.6398, 0.6187], ["C", "2a", 0.4309, 0.6459, 0.4609], ["H", "2a", -0.0204, 0.413, 0.2841], ["H", "2a", 0.0359, -0.0004, 0.0049], ["H", "2a", 0.0765, 0.8955, 0.4367], ["H", "2a", 0.0969, 0.8648, 0.1833], ["H", "2a", 0.1426, 0.1117, 0.1884], ["H", "2a", 0.2557, 0.6688, 0.8922], ["H", "2a", 0.308, 0.5667, 0.2166], ["H", "2a", 0.3859, 0.1132, 0.9204], ["H", "2a", 0.4266, 0.2157, 0.5671], ["H", "2a", 0.5094, 0.7078, 0.713], ["O", "2a", 0.287, 0.2128, 0.8628], ["O", "2a", 0.4888, 0.9153, 0.9908]], "relaxed_in": "r²SCAN+rVV10", "starting_structure": "a measured one from the Crystallography Open Database"}, "ground_state": {"method": "r²SCAN+rVV10", "program": "dft", "energy_above_hull_meV_per_atom": 134, "magnetic_order": "none"}, "notes_on_the_results": {"notes": ["By Löwdin's projections, O1's p orbital along the axis of Vzz holds 1.36 electrons, and the two across it 1.73 each on average; O2's p orbital along the axis of Vzz holds 1.81 electrons, and the two across it 1.49 each on average. These counts move charge from anions to cations, so they compare only between sites with like neighbours, and to about 0.03 electron. In our tests such counts followed large changes of a gradient, but not always those of about 10%."]}, "run_times": {"this_property": ["r²SCAN+rVV10 single point with electric field gradients (42 atoms, 120 k-points): 16 s on 16 vCPUs (AMD EPYC).", "r²SCAN+rVV10 single point (42 atoms, 120 k-points): 26 s on 16 vCPUs (AMD EPYC).", "Together these used 11 vCPU-minutes."]}}